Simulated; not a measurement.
{"material": "amorphous Zr₅₂Ba₃₃Hf₁₅ oxide", "nominal_atomic_percent": {"Ba": 12.36, "Hf": 5.62, "O": 62.55, "Zr": 19.48}, "how_its_cells_were_made": "The learned potential PET-MAD-S 1.6 cooled 6 melts of about 100 atoms (starting temperature 3900 to 4400 K) at 86 to 97 K/ps, with its pressure corrected to DFT's, to 45% of their starting temperature, and then to 300 K in a few ps. VASP, in r²SCAN+rVV10 without spin, then relaxed each glass's atoms and volume at 0 K. Springs kept the hot anions from pairing. So fast a quench leaves more disorder than a real glass has, and the composition may really crystallise or unmix.", "cell": "Number 2 of 6. One cell's values scatter about the glass's.", "atoms_in_the_cell": {"Ba": 13, "Hf": 5, "O": 63, "Zr": 20}, "structure": {"method": "A learned potential's quench, last relaxed in r²SCAN+rVV10 by our DFT code.", "cubic_cell_side_angstrom": 11.712, "positions_angstrom": {"Ba": [[8.65, 6.66, 5.5], [9.61, 4.46, 11.56], [5.94, 1.74, 5.69], [8.62, 7.8, 9.62], [2.93, 11.53, 11.23], [9.13, 10.98, 5.02], [2.36, 1.35, 2.8], [7.88, 7.62, 2.06], [2.36, 3.61, 8.77], [0.36, 9.3, 2.01], [10.18, 1.55, 8.37], [0.53, 9.61, 8.81], [2.08, 4.71, 5.01]], "Hf": [[6.14, 1.93, 1.7], [1.15, 0.45, 5.75], [8.25, 3.9, 3.28], [2.58, 7.06, 7.53], [5.06, 10.45, 3.39]], "O": [[1.05, 2.18, 4.68], [4.4, 3.89, 10.35], [9.01, 3.97, 5.1], [3.33, 7.05, 5.54], [6.59, 0.32, 10.18], [10.12, 11.05, 1.65], [11.7, 6.56, 1.1], [6.6, 10.48, 4.67], [1.16, 7.39, 3.74], [7.7, 9.41, 7.14], [4.7, 8.04, 7.69], [8.03, 2.83, 1.45], [6.43, 9.4, 9.73], [1.14, 5.72, 7.44], [4.91, 0.63, 2.9], [2.21, 8.24, 0.46], [4.56, 6.69, 2.35], [0.36, 11.58, 10.92], [6.14, 2.65, 8.09], [1.63, 8.67, 6.67], [3.27, 9.54, 2.7], [6.32, 2.98, 3.42], [9.95, 6.73, 7.59], [4.64, 4.64, 4.95], [9.77, 1.12, 11.28], [11.09, 8.98, 11.1], [7.03, 5.51, 3.4], [9.47, 5.21, 2.36], [7.02, 3.6, 10.41], [6.23, 7.54, 5.39], [2.2, 5.1, 11.45], [4.8, 7.14, 11.18], [1.22, 10.62, 4.52], [5.47, 11.08, 7.44], [4.6, 9.76, 11.5], [11.28, 3.52, 6.89], [7.68, 6.22, 11.67], [7.27, 0.31, 1.29], [3.23, 0.9, 5.98], [3.81, 5.41, 7.63], [2.38, 7.56, 9.48], [11.35, 6.05, 9.99], [4.13, 9.79, 5.14], [0.01, 3.07, 9.93], [8.07, 0.58, 7.09], [3.8, 1.34, 9.15], [1.39, 0.06, 7.71], [10.89, 0.86, 5.93], [11.09, 2.34, 1.5], [5.9, 9.43, 1.88], [6.89, 5.02, 6.58], [8.27, 9.57, 0.05], [9.33, 1.81, 3.66], [11.49, 4.6, 4.11], [3.36, 3.71, 2.5], [2.05, 2.16, 0.29], [9.31, 10.68, 9.31], [10.05, 7.81, 3.47], [6.57, 5.97, 9.15], [3.26, 10.13, 9.11], [9.26, 4.13, 8.74], [4.77, 1.75, 0.24], [5.47, 4.2, 1.05]], "Zr": [[5.15, 4.89, 3.02], [7.33, 4.29, 8.37], [3.41, 3.67, 0.45], [10.97, 5.22, 8.17], [10.76, 2.89, 5.06], [10.05, 10.64, 11.26], [4.05, 8.24, 1.23], [7.44, 11.0, 8.41], [11.17, 6.24, 2.99], [6.02, 5.43, 11.03], [2.33, 8.69, 4.79], [0.08, 1.82, 11.41], [6.56, 10.49, 11.67], [4.53, 8.59, 9.68], [3.53, 11.67, 7.77], [5.6, 2.17, 9.97], [9.38, 1.23, 1.67], [5.84, 9.28, 6.26], [1.15, 6.75, 11.17], [5.18, 6.02, 6.3]]}}, "density": {"method": "The volume that VASP's r²SCAN+rVV10 gave after the learned potential's quench.", "known_error": "It was 4% from the measured density (root mean square) in 45 oxide glasses and dense films.", "g_per_cm3": 5.69}, "thermal_conductivity": {"method": "Calculated by the harmonic theory of Allen and Feldman, in r²SCAN+rVV10 without spin, by our plane-wave PAW DFT code. That relaxed the cell's atoms again at its volume, to 0.003 eV/Å, and found its force constants by perturbation theory, at 500 eV and Γ. They were interpolated to 4×4×4 wavevectors, with the long-ranged forces of the Born charges. A mode's diffusivity sums its couplings to the others by the heat flux, and we gave that sum's delta function a Gaussian's standard deviation of 0.93 meV, which is four spacings of the lower half of the modes. The modes have Bose–Einstein statistics, and the structure is frozen at every temperature. Anharmonicity, the long free paths of sound waves, any electrons' heat and a film's interfaces are left out.", "known_error": "It usually reads low, and it failed its check on films. For about 55 bulk oxide glasses at room temperature, it gave a median 0.8 of the measured value, and 0.65 to 1.1 for eight in ten. About a quarter of those were measured as diffusivities, which we multiplied by our own heat capacities. For 19 oxide and nitride films the median was 0.8 too, but that range was 0.5 to 1.6, and it predicted the changes between one laboratory's films no better than assuming none. In–Zn and In–Ga–Zn oxides read 0.45 to 0.75, and no oxide of Hf or Zr could be checked. Other temperatures are nearly unchecked, and the cold values can be much lower still, as Si₃N₄'s was at 100 K.", "at_300_k_w_per_m_k": 0.65, "along_x_y_and_z_at_300_k_w_per_m_k": [0.67, 0.624, 0.657], "by_temperature_w_per_m_k": {"100 K": 0.357, "150 K": 0.474, "200 K": 0.555, "250 K": 0.612, "300 K": 0.65, "400 K": 0.697, "500 K": 0.723, "600 K": 0.738}}, "dielectric_response": {"method": "Perturbation theory in r²SCAN+rVV10 by our DFT code, on a shifted 2×2×2 mesh, with the ions' part from the harmonic modes at Γ. One soft mode can dominate that part in a cell.", "known_error": "These weren't themselves checked against measurements. In 356 oxide cells both constants were a median 2% above those of a method in VASP, whose static constant erred by about 25% against measured oxides. That one was 1.6 to 1.8 times too high for five of nine films with much La or Zr, and only 0.4 to 0.6 of the four highest measured constants, those of Nb₂O₅, SrTa₂O₆, LaLuO₃ and a bismuth borate.", "electronic_dielectric_constant": 3.91, "static_dielectric_constant": 17.4, "mean_born_charges_e": {"Ba": 2.78, "Hf": 4.39, "O": -2.47, "Zr": 4.87}}, "run_times": ["r²SCAN+rVV10 relaxation, perturbation theory with a field and Allen–Feldman sums in our DFT code (101 atoms): 860 s on 16 vCPUs (AMD EPYC)."]}